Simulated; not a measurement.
{"material": "ZrO2 with Lu on 12.5% of the cation sites and compensating vacancies on 3.12% of the O sites, stress-free", "series": ["ZrO2 with 4 X on cation sites and 2 anion vacancies, in a cell of 32 formula units, stress-free: the element X changes", "Fluorite oxides with 4 Lu on cation sites and 2 anion vacancies, in a cell of 32 formula units, stress-free: the host changes", "ZrO2 with 2n Lu on cation sites and n anion vacancies, in a cell of 32 formula units, stress-free: the number n changes"], "method": "Plane-wave PAW DFT in our DFT code, with static nuclei, in a neutral periodic cell of 32 formula units, Zr28Lu4O62. Structures were searched with the learned potential PET-MAD, which also proposed the steps, and relaxed on r²SCAN+rVV10's forces at the k-point (¼, ¼, ¼). Values in r²SCAN, PBEsol and LDA are each relaxed again in that functional, on its own lattice, and HSE06's are single points on the r²SCAN+rVV10 structures. Energies, gaps and charges are taken on four k-points that include Γ, after a search for lower electronic states, which also tries spin in the main method, and in the others if the gap is narrow. A gap is between the last filled and the first empty level there, a defect's included. The smooth cutoff is centred at 570 eV, or 510 eV in HSE06. The cell's edges are free and its angles held. The polar phase's long axis is a, its polar and spacer layers alternate along b, and its polar axis is c. Space groups are those of the pure oxides. The starting state was tested for a plateau by relaxing its atoms further, towards 0.001 eV/Å, and then its cell if they moved, and any fall of over 0.5 meV per formula unit was kept. The reversed states and any minimum on a route weren't tested so. The cations are in one fixed quasi-random arrangement. Coordinations are Hoppe's effective ones, with their weighted bond lengths. The dopants' and vacancies' sites aren't searched again in the reversed state, so it can differ in energy. Uniform reversal is a climbing elastic band on which the rows of anions along c are held in step, as is the ions' net shift along a and b. The atoms are otherwise free. A barrier is its top over the starting state. That top wasn't tested for a second unstable direction, so a lower way may lie beside it. The polarisation is half the charge that a reversal moves along c, by Berry phases. Those phases, and the images' and the reversed state's energies, are at (¼, ¼, ¼). The steepest slope is the field along c at which the band's own path would run downhill throughout. Nothing is relaxed in a field, so it only estimates the intrinsic coercive field. Real films switch by nuclei and moving walls, at lower fields. The free path holds no atoms, and its barrier depends on the cell's size. It was searched with PET-MAD, on which its way between the saddles rests. The other methods have only the saddle that is highest in the main one.", "known_errors": ["The checks against measurements give mean differences, for r²SCAN+rVV10 unless another method is named. Our marks were set beforehand. A value's is in brackets, and changes between compositions or stresses have to be within 50% of their size, with 80% going the right way.", "The polarisation by the tetragonal route, against spontaneous ones inferred from Y-doped HfO2 films: 12% off on 3 values (mark 20%). This met our marks.", "That polarisation, against √3 times the remanent one of (111) HfO2 films with Ce, Y or Zr: 2.1 times as large on 5 values (mark 20%); the changes are 46% off; 2 of 2 go the right way. This missed our marks. A remanent value counts only the part of a film that is polar and switches.", "The steepest slope of a uniform reversal's energy against its polarisation, on the route where it's least, against the coercive fields along c of (111) HfO2 films with Ce, Y or Zr: 7.7 times as large on 5 values (mark 50%). This missed our marks. Films switch by nuclei and moving walls.", "Barriers have no measured values. Other dopants weren't checked, nor the effects of vacancies or strain.", "VASP's r²SCAN+rVV10 differs by 4% on 22 barriers (of 74 meV per formula unit on average).", "In undoped crystals, on 24 barriers (of 106 meV per formula unit on average), the differences from the RPA are 5% for r²SCAN+rVV10, 7% for r²SCAN, 5% for PBEsol, 9% for LDA and 12% for HSE06.", "The free path is searched twice, the second time harder, and the lower sound one is kept. ", "Our DFT code warns that the Berry phases' mesh is coarse, but 2×2×4 k-points changed 15 polarisations by 0.3% at most.", "Another quasi-random arrangement of the dopants changed 48 uniform barriers by 11% on average, and 37 meV per formula unit at most."], "doubts": ["Some of these results are doubtful; see the notes after them."], "starting_state": {"r²SCAN+rVV10": {"a_b_c_A": [5.254, 5.098, 5.122], "volume_per_cation_site_A3": 34.3, "by_element": {"Lu": {"coordination": 6.6, "bond_A": 2.237, "bader_charge_e": 2.22}, "Zr": {"coordination": 6.5, "bond_A": 2.138, "bader_charge_e": 2.68}, "O": {"coordination": 3.4, "bond_A": 2.148, "bader_charge_e": -1.35}}, "mean_anion_shifts_from_fluorite_A": {"tetragonal_along_a": 0.298, "polar_along_c": 0.226, "antipolar_along_c": 0.215}}, "gap_eV": {"r²SCAN+rVV10": 4.05, "HSE06": 5.16}}, "uniform_reversal": {"by the tetragonal structure": {"motion": "The threefold oxygens go back through their fluorite sites, and the same layers end polar.", "barrier_meV_per_formula_unit": {"r²SCAN+rVV10": 9.5, "r²SCAN": 10.9, "PBEsol": 11.2, "HSE06": 10.0}, "polarisation_uC_per_cm2": {"r²SCAN+rVV10": 36.9, "r²SCAN": 36.2, "PBEsol": 38.0}, "steepest_slope_as_a_field_there_and_back_MV_per_cm": {"r²SCAN+rVV10": [7.4, 8.1], "r²SCAN": [5.9, 6.6], "PBEsol": [7.2, 8.0]}, "reversed_state's_energy_meV_per_formula_unit": {"r²SCAN+rVV10": 0.9, "r²SCAN": 1.8, "PBEsol": 1.5}, "r²SCAN+rVV10": {"tetragonal_minimum": "yes", "note": "A structure on the way lies below both polar states, so they're only metastable against it.", "anions'_mean_travel_against_the_cations_A": 0.409, "effective_charge_of_an_anion_over_that_travel_e": -2.0, "images": {"charge_switched_uC_per_cm2": [0.0, 5.1, 10.1, 15.4, 23.4, 31.6, 39.6, 45.9, 52.2, 58.1, 62.9, 69.0, 73.9], "energy_meV_per_formula_unit": [0.0, 2.7, 7.3, 9.6, 3.9, -9.7, -17.5, -11.8, -2.0, 3.7, 5.2, 2.9, 0.9], "largest_force_left_eV_per_A": 0.03}}, "top": {"r²SCAN+rVV10": {"a_b_c_A": [5.226, 5.112, 5.121], "volume_per_cation_site_A3": 34.2, "by_element": {"Lu": {"coordination": 6.8, "bond_A": 2.249, "bader_charge_e": 2.23}, "Zr": {"coordination": 6.4, "bond_A": 2.136, "bader_charge_e": 2.69}, "O": {"coordination": 3.3, "bond_A": 2.148, "bader_charge_e": -1.36}}, "mean_anion_shifts_from_fluorite_A": {"tetragonal_along_a": 0.26, "polar_along_c": 0.133, "antipolar_along_c": 0.113}}, "gap_eV": {"r²SCAN+rVV10": 4.11, "HSE06": 5.22}}}, "with the layers changing roles": {"motion": "The spacer layers turn polar as the polar ones turn into spacers. Halfway is the Pbcn structure, or the tetragonal one where the antipolar shift vanishes.", "barrier_meV_per_formula_unit": {"r²SCAN+rVV10": 30.1, "r²SCAN": 28.7, "HSE06": 28.8}, "polarisation_uC_per_cm2": {"r²SCAN+rVV10": 41.0, "r²SCAN": 39.7}, "steepest_slope_as_a_field_there_and_back_MV_per_cm": {"r²SCAN+rVV10": [8.8, 4.3], "r²SCAN": [6.8, 3.1]}, "reversed_state's_energy_meV_per_formula_unit": {"r²SCAN+rVV10": 28.9, "r²SCAN": 27.4}, "antipolar_shift_near_halfway_A": {"r²SCAN+rVV10": 0.0, "r²SCAN": 0.0}, "r²SCAN+rVV10": {"note": "A structure on the way lies below both polar states, so they're only metastable against it.", "anions'_mean_travel_against_the_cations_A": 0.455, "effective_charge_of_an_anion_over_that_travel_e": -1.99, "images": {"charge_switched_uC_per_cm2": [0.0, 3.1, 6.3, 9.3, 12.9, 16.6, 20.4, 24.9, 29.1, 33.9, 38.7, 42.5, 46.5, 50.7, 55.1, 59.0, 62.9, 66.6, 70.0, 74.1, 76.4, 79.2, 82.0], "energy_meV_per_formula_unit": [0.0, 0.9, 2.9, 5.1, 7.4, 8.7, 8.4, 6.6, 3.0, -1.3, -5.3, -7.1, -5.3, 0.1, 7.5, 14.9, 21.2, 25.8, 28.9, 30.2, 30.1, 29.4, 28.9], "largest_force_left_eV_per_A": 0.08}}, "top": {"r²SCAN+rVV10": {"a_b_c_A": [5.251, 5.118, 5.119], "volume_per_cation_site_A3": 34.39, "by_element": {"Lu": {"coordination": 6.5, "bond_A": 2.237, "bader_charge_e": 2.22}, "Zr": {"coordination": 6.3, "bond_A": 2.133, "bader_charge_e": 2.68}, "O": {"coordination": 3.3, "bond_A": 2.146, "bader_charge_e": -1.35}}, "mean_anion_shifts_from_fluorite_A": {"tetragonal_along_a": 0.294, "polar_along_c": -0.18, "antipolar_along_c": 0.171}}, "gap_eV": {"r²SCAN+rVV10": 3.82, "HSE06": 4.93}}}, "across the cation planes": {"motion": "The threefold oxygens go on through a plane of cations, by the Pbcm structure. That moves charge the opposite way to the other two routes.", "no_band_to_a_reversed_state": "In r²SCAN+rVV10 the reversed state distorted past our own limits for counting it as that phase, or changed its variant. It ended 0.26 Å rms from the pure polar phase, with 4 atoms over 0.7 Å from its sites, and 37% of the way to the tetragonal phase."}}, "easiest_uniform_route": {"r²SCAN+rVV10": "by the tetragonal structure", "r²SCAN": "by the tetragonal structure", "HSE06": "by the tetragonal structure"}, "lowest_free_path_found": {"search": "PET-MAD relaxed 12 paths, towards 2 reversed states. The one that was kept, by its r²SCAN+rVV10 top, began as the route by the tetragonal structure, taken as a moving front. It has 2 high summits in PET-MAD, of which r²SCAN+rVV10 refined 1.", "barrier_meV_per_formula_unit": {"r²SCAN+rVV10": 5.5, "r²SCAN": 6.5, "PBEsol": 6.3, "LDA": 2.6, "HSE06": 6.0}, "PET-MAD": {"deepest_well_on_the_way_under_both_polar_states_meV_per_formula_unit": 4}, "r²SCAN+rVV10": {"barrier_eV_per_cell": 0.18, "barrier_over_the_lowest_uniform_one": 0.58, "rows_of_oxygen_at_the_top": {"under a fifth of the way": 3, "on their way": 3, "over four fifths of the way": 2}}, "top": {"r²SCAN+rVV10": {"a_b_c_A": [5.229, 5.11, 5.121], "volume_per_cation_site_A3": 34.21, "by_element": {"Lu": {"coordination": 6.9, "bond_A": 2.25, "bader_charge_e": 2.23}, "Zr": {"coordination": 6.4, "bond_A": 2.137, "bader_charge_e": 2.69}, "O": {"coordination": 3.3, "bond_A": 2.149, "bader_charge_e": -1.36}}, "mean_anion_shifts_from_fluorite_A": {"tetragonal_along_a": 0.259, "polar_along_c": 0.135, "antipolar_along_c": 0.118}}, "gap_eV": {"r²SCAN+rVV10": 4.14, "HSE06": 5.25}}}, "changes": {"from": "ZrO2, stress-free", "the barrier to uniform reversal by the tetragonal structure, in meV per formula unit": {"r²SCAN+rVV10": -32.7, "r²SCAN": -29.9, "PBEsol": -30.3, "HSE06": -31.1, "methods_agree_on_the_sign": "yes among these, but there is no value in LDA"}, "the barrier to uniform reversal with the layers changing roles, in meV per formula unit": "Not compared, as the two cases' bands pass by different structures halfway.", "the barrier on the lowest free path found, in meV per formula unit": {"r²SCAN+rVV10": -36.7, "r²SCAN": -34.3, "PBEsol": -35.3, "LDA": -35.7, "HSE06": -34.9, "methods_agree_on_the_sign": "yes", "note": "The two paths differ in kind, as only one has its rows in step at its top."}, "the polarisation that reverses by the tetragonal structure, in μC/cm²": {"r²SCAN+rVV10": -16.8, "r²SCAN": -15.5, "PBEsol": -16.5, "methods_agree_on_the_sign": "yes among these, but there is no value in LDA"}}, "r²SCAN+rVV10_structure_at_the_top_by_the_tetragonal_structure": {"cell_A": [[10.452, 0.0, 0.0], [0.0, 10.224, 0.0], [0.0, 0.0, 10.241]], "fractional_positions": {"Lu": "0.0072 0.0032 0.0072; 0.2477 0.5107 0.2613; 0.5060 0.5102 0.5067; 0.4847 0.7383 0.7638", "Zr": "0.0171 0.0037 0.5024; 0.9924 0.2467 0.2525; 0.9939 0.2469 0.7580; 0.0096 0.5039 0.0078; 0.0116 0.5012 0.5014; 0.9920 0.7416 0.2501; 0.9842 0.7409 0.7523; 0.2373 0.0080 0.2493; 0.2439 0.0086 0.7643; 0.2583 0.2510 0.0083; 0.2635 0.2475 0.5077; 0.2367 0.5061 0.7559; 0.2552 0.7506 0.0112; 0.2476 0.7445 0.5192; 0.5067 0.0068 0.0011; 0.5059 0.0184 0.5090; 0.4905 0.2478 0.2527; 0.4935 0.2534 0.7646; 0.5077 0.5029 0.0068; 0.5041 0.7386 0.2454; 0.7424 0.0090 0.2511; 0.7622 0.0026 0.7695; 0.7594 0.2501 0.0075; 0.7608 0.2409 0.5046; 0.7413 0.5024 0.2548; 0.7370 0.5032 0.7512; 0.7559 0.7458 0.9969; 0.7606 0.7359 0.4966", "O": "0.1396 0.1391 0.1293; 0.1109 0.1363 0.3784; 0.1512 0.1249 0.6260; 0.1174 0.1338 0.8720; 0.0855 0.3936 0.1615; 0.1678 0.3967 0.4229; 0.0797 0.3932 0.6634; 0.1650 0.3951 0.9130; 0.1386 0.6389 0.1291; 0.1088 0.6415 0.3867; 0.1302 0.6304 0.6334; 0.1003 0.6352 0.8802; 0.0919 0.8898 0.1655; 0.1829 0.9000 0.4131; 0.0984 0.8783 0.6516; 0.1590 0.8866 0.9027; 0.3915 0.1102 0.1361; 0.3647 0.0988 0.3894; 0.4002 0.1252 0.6412; 0.3605 0.1209 0.8879; 0.3418 0.3544 0.1539; 0.4122 0.3522 0.4036; 0.3292 0.3550 0.6648; 0.4132 0.3618 0.9078; 0.3980 0.6161 0.1315; 0.3690 0.6617 0.3839; 0.3704 0.6135 0.6367; 0.3519 0.6189 0.8887; 0.3420 0.8553 0.1713; 0.3848 0.8752 0.6126; 0.3985 0.8729 0.9022; 0.6410 0.1356 0.1294; 0.6119 0.1349 0.3781; 0.6486 0.0981 0.6267; 0.6126 0.1295 0.8794; 0.5887 0.3927 0.1587; 0.6729 0.3871 0.4078; 0.5868 0.3880 0.6608; 0.6627 0.3862 0.9065; 0.6432 0.6361 0.1289; 0.6199 0.6314 0.3720; 0.6385 0.6437 0.6316; 0.6090 0.6233 0.8848; 0.5900 0.8942 0.1528; 0.6268 0.8781 0.4218; 0.6475 0.8797 0.8843; 0.8847 0.1156 0.1444; 0.8578 0.1021 0.3924; 0.9054 0.1057 0.6414; 0.8610 0.1226 0.8893; 0.8390 0.3601 0.1544; 0.9197 0.3455 0.4120; 0.8288 0.3465 0.6613; 0.9161 0.3599 0.9066; 0.8891 0.6161 0.1299; 0.8653 0.6046 0.3806; 0.8853 0.6090 0.6308; 0.8544 0.6160 0.8806; 0.8354 0.8591 0.1489; 0.9142 0.8529 0.4044; 0.8196 0.8545 0.6480; 0.8968 0.8661 0.8866"}}, "notes_on_the_results": {"doubts": ["In LDA, the reversed state of the route by the tetragonal structure distorted past our own limits for counting it as that phase, or changed its variant. It ended 0.28 Å rms from the pure polar phase, with 5 atoms over 0.7 Å from its sites, and 37% of the way to the tetragonal phase.", "In r²SCAN+rVV10 the band by the tetragonal structure passes through a structure 18 meV per formula unit below both polar states. The barrier that is given counts from the start, and the climb out of that structure is larger.", "In PBEsol, the reversed state of the route with the layers changing roles relaxed to a structure nearer to the tetragonal phase. It ended 0.17 Å rms from the pure tetragonal phase, with 0 atoms over 0.7 Å from its sites, and 12% of the way to the polar phase.", "In LDA, the reversed state of the route with the layers changing roles relaxed to a structure nearer to the tetragonal phase. It ended 0.17 Å rms from the pure tetragonal phase, with 0 atoms over 0.7 Å from its sites, and 12% of the way to the polar phase."]}, "run_times": ["tighter r²SCAN+rVV10 relaxations of the phases in our DFT code, 12 runs (94 atoms): 58 to 191 s each on 8 vCPUs (Intel Xeon).", "one route's r²SCAN+rVV10 relaxations and elastic bands in our DFT code, with starts and steps from PET-MAD, 3 runs (94 atoms): 327 to 1,606 s each on 8 vCPUs (AMD EPYC).", "a search for paths with PET-MAD, and its r²SCAN+rVV10 saddles in our DFT code, 2 runs (94 atoms): 355 to 379 s each on 16 vCPUs (AMD EPYC).", "r²SCAN+rVV10 single points in our DFT code, with a search for lower electronic states and Bader charges (94 atoms): 1,828 s on 16 vCPUs (Intel Xeon).", "the phases, bands and saddle relaxed again in r²SCAN, in our DFT code, with steps from PET-MAD (94 atoms): 2,199 s on 8 vCPUs (Intel Xeon).", "tighter r²SCAN relaxations of the phases in our DFT code (94 atoms): 549 s on 8 vCPUs (Intel Xeon).", "r²SCAN single points in our DFT code, with a search for lower electronic states (94 atoms): 192 s on 16 vCPUs (AMD EPYC 9R45).", "the phases, bands and saddle relaxed again in PBEsol, in our DFT code, with steps from PET-MAD (94 atoms): 1,095 s on 8 vCPUs (Intel Xeon).", "tighter PBEsol relaxations of the phases in our DFT code (94 atoms): 243 s on 8 vCPUs (Intel Xeon).", "PBEsol single points in our DFT code, with a search for lower electronic states (94 atoms): 134 s on 16 vCPUs (Intel Xeon Platinum 8259CL).", "the phases, bands and saddle relaxed again in LDA, in our DFT code, with steps from PET-MAD (94 atoms): 542 s on 8 vCPUs (Intel Xeon).", "tighter LDA relaxations of the phases in our DFT code (94 atoms): 1,025 s on 8 vCPUs (Intel Xeon).", "LDA single points in our DFT code, with a search for lower electronic states (94 atoms): 93 s on 16 vCPUs (Intel Xeon Platinum 8375C).", "HSE06 single points in our DFT code, with a search for lower electronic states (94 atoms): 3,930 s on 16 vCPUs (Intel Xeon Platinum 8375C).", "r²SCAN+rVV10 single points in our DFT code, with a search for lower electronic states and Berry phases (94 atoms): 729 s on 16 vCPUs (AMD EPYC).", "r²SCAN single points in our DFT code, with a search for lower electronic states and Berry phases (94 atoms): 738 s on 16 vCPUs (AMD EPYC 9R45).", "PBEsol single points in our DFT code, with a search for lower electronic states and Berry phases (94 atoms): 99 s on 16 vCPUs (Intel Xeon 6975P-C).", "r²SCAN+rVV10 single points in our DFT code, with a search for lower electronic states, 2 runs (94 atoms): 69 to 79 s each on 16 vCPUs (AMD EPYC).", "HSE06 single points in our DFT code, with a search for lower electronic states (94 atoms): 13 s on one H100."]}